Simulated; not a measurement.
{"formula": "YMgAg", "space_group": "P-62m", "property": "surface energy and work function", "of": {"face": "(1 1 -2 1)", "terminations": ["half a plane of MgAg, with Y at 0.51 Å beneath it as cut", "half a plane of MgAg, with 2 Ag at 1.39 Å beneath it as cut"]}, "method": {"name": "r²SCAN on a slab", "program": "dft", "known_error": "In our r²SCAN tests, work functions were 0.2 eV too low on average and up to 0.7 (37 faces of 16 crystals), and five elements' mean surface energies within 21% of measurement; compounds' are untested."}, "notes": ["The surface stress is rough: in our test on one face of a metal, it went from 0.8 to 1.9 N/m with the mesh and the thickness.", "The cut leaves half of one plane on each side, and a face that ends in a whole plane can have very different values.", "The cut breaks 13.4 Y–Mg (3.35 to 3.46 Å), 10.0 Y–Ag (3.11 to 3.16 Å), 8.0 Mg–Ag (2.80 to 2.95 Å) and 1.3 Mg–Mg (3.22 Å) bonds per nm², for the two new faces together.", "The slab's two sides differ, so its energy and stress are their means, and any pair of numbers is in the order of the terminations.", "The slab is bare and stoichiometric. A learned potential (PET-OMat) chose its cut and starting positions, from which r²SCAN relaxed it, with its middle held. A reconstruction may have been missed, and no other thickness was tried."], "structure": {"cell": {"a": 7.633, "c": 4.187}, "sites": [["Y", "3f", 0.4136, 0, 0], ["Mg", "3g", 0.7563, 0, 0.5], ["Ag", "1a", 0, 0, 0], ["Ag", "2d", "1/3", "2/3", 0.5]], "relaxed_in": "r²SCAN", "starting_structure": "a measured one from the Crystallography Open Database", "slab": {"atoms": 72, "thickness_A": 11.3, "surface_cell": {"a": 8.71, "b": 17.41, "gamma": 81.2}}}, "values": {"mean_surface_energy_J_per_m2": 1.09, "work_function_eV": [3.61, 3.54], "mean_tensile_surface_stress_averaged_over_directions_N_per_m": 0.3, "outer_atoms_move_out_from_slab_middle_A": [{"Mg": -0.1, "Ag": -0.14}, {"Mg": -0.09, "Ag": -0.16}]}, "ground_state": {"method": "r²SCAN", "program": "dft", "energy_above_hull_meV_per_atom": 0, "magnetic_order": "none"}, "notes_on_the_results": {"notes": ["Another cut of this face gives 1.03 J/m², as the mean of its two sides."]}, "run_times": {"this_property": ["The learned potential PET-OMat, first guess at the structure, which DFT may not use (9 atoms): 11 s on 4 vCPUs (Intel Xeon).", "The learned potential PET-OMat, screening and relaxations of candidate slabs, 3 runs (at most 112 atoms): from 25 s (1 face) to 2.9 min (10 faces) on 16 vCPUs, summing to 3.9 min.", "r²SCAN relaxation in a fixed cell, 6 runs (cell with vacuum, 4 steps): from 24 s (27 atoms, 25 k-points) to 4.9 min (72 atoms, 15 k-points) on 16 vCPUs, summing to 8.7 min.", "r²SCAN single point, 7 runs: from 27 s (27 atoms, 64 k-points, cell with vacuum) to 3.9 min (72 atoms, 28 k-points, cell with vacuum) on 16 vCPUs (AMD EPYC), summing to 9.4 min.", "r²SCAN single point, 3 runs (9 atoms): from 29 s (1,024 k-points) to 91 s (1,127 k-points) on 4 vCPUs (AMD EPYC), summing to 3.3 min.", "Together these used 6.1 vCPU-hours.", "These runs were for 6 cuts of its faces together."]}}